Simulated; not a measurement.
{"formula": "Pt2NbGa", "space_group": "P6_3/mmc", "property": "optical response and colour of a metal", "method": {"name": "r²SCAN", "program": "dft", "known_error": "In our tests on 21 metals, its reflectance near 633 nm missed the measured one by 4 percentage points in the median, but by 19 to 28 in copper, TiN and AuAl₂, and in an earlier test by 38 in VN."}, "notes": ["The spectrum is that of independent particles, without local fields or spin–orbit coupling. The free electrons' damping isn't calculated, but taken as 0.1 eV. The transitions between bands are smeared by 0.1 eV, and their lifetimes, which would smooth peaks and dips, are left out.", "A reflectance is a flat surface's at normal incidence, and the colour is that of its mirror reflection in daylight. They and ε are means over polarisations. The film is free-standing and has that mean ε, and the sunlight is AM1.5G. The sphere is far smaller than the wavelength, and a value for a range is a mean over photon energy. The dip is the lowest clear local minimum from 390 to 750 nm, and its place is only rough.", "The lowest plasmon is taken as the first energy at which ε₁ rises through zero with an ε₂ under 2, or under 5 if that zero is sharp. The strongest peak of energy loss can lie far higher. Over 8 eV ε₁ often grazes zero, so the plasmon can be many eV wide, and another zero could have counted. Its energy hasn't been tested against measurement."], "values": {"unscreened_plasma_energy_of_free_electrons_eV": 2.46, "least_unscreened_plasma_energy_over_polarisations_eV": 2.11, "polarisation_of_plasmon_and_onset": "across c", "lowest_plasmon_eV": 14.41, "interband_onset_eV": null, "reflectance_percent": {"450 nm": 51, "550 nm": 54, "633 nm": 53, "650 nm": 52}, "permittivity_at_633_nm": {"ε1": 23, "ε2": 24}, "dip_in_reflectance": {"wavelength_nm": 410, "reflectance_percent": 48}, "interband_ε2": {"0.5 eV": 3.1, "0.75 eV": 11, "1 eV": 23, "1.25 eV": 22, "1.5 eV": 14, "2 eV": 25, "3 eV": 19, "5 eV": 11}, "colour_CIELAB": {"L*": 78, "a*": -1, "b*": 3, "C*": 3}, "sunlight_absorbed_by_an_opaque_piece_percent": 50, "daylight_through_a_10_nm_film_percent": 16, "width_of_hyperbolic_range_eV": 0.0, "absorption_of_a_small_sphere_in_water_um2_per_um3": {"400 to 700 nm": 7.9, "700 to 1350 nm": 3.0}, "mean_interband_ε2_from_800_to_2500_nm": 16}, "structure": {"cell": {"a": 4.255, "c": 8.359}, "sites": [["Pt", "4f", "1/3", "2/3", 0.588], ["Nb", "2c", "1/3", "2/3", 0.25], ["Ga", "2a", 0, 0, 0]], "relaxed_in": "r²SCAN", "starting_structure": "a calculated one from the Alexandria database"}, "ground_state": {"method": "r²SCAN", "program": "dft", "energy_above_hull_meV_per_atom": 65, "magnetic_order": "none"}, "notes_on_the_results": {"notes": ["The free electrons' plasma energy is 2.46 eV (2.6 across c and 2.1 along c). The plasmon is given for light polarised across c, where the crystal conducts best. That polarisation's ε₁ first rises through zero at 0.44 eV, but with an ε₂ of 9.8 that is too damped to count as a plasmon. The lowest zero that is sharp, or has little loss, is the plasmon at 14.41 eV.", "Up to 8 eV, the mean ε₂ of the transitions between bands has local peaks of 27 at 1.1 eV, 28 at 2.2 eV and 27 at 3.4 eV. For light polarised across c, the ε₂ of the transitions between bands is already over 1 at 0.3 eV, the lowest energy that is looked at, so no onset is given. A clear window, in which it stays under 1 just above the plasmon, is looked for only where the plasmon lies under 5 eV.", "Between 0.5 and 5 eV, a small sphere of it in water absorbs with its most prominent peak at 1.38 eV, where its cross-section for each volume is 4.0 μm² per μm³ and ε is 14 + 17i for the polarisation that absorbs most. By 5 eV that cross-section has risen further, to 48. The sphere's plasmon needs ε₁ near −3.5 and a small ε₂.", "From 6.65 eV to 7.04 eV, ε₁ is negative for one polarisation and positive for another, and that is the widest of several such stretches. But to count as hyperbolic it has to be larger in size than ε₂ in both, and no such range is 0.05 eV wide. Within that stretch it comes nearest at 6.88 eV, where ε is −3.7 + 8.9i across c and 0.98 + 8.0i along c."]}, "run_times": {"this_property": ["r²SCAN single point with independent-particle optics (8 atoms, 600 k-points, 134 bands, k·p interpolation between the k-points): 1.8 min on 4 vCPUs (Intel Xeon)."]}}